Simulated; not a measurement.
{"formula": "InGa2Sb3", "space_group": "Cc", "property": "point defect", "of": {"defect": "O on Sb's site", "site": ["Sb", "4a", 0.3652, 0.4079, 0.1119]}, "method": {"name": "r²SCAN+rVV10 supercell at one k-point, searched from several starting structures in PBEsol, corrected for its size, and set against HSE06's band edges", "program": "VASP 6.6.1, with our DFT code for the band edges and the permittivity, and pydefect 0.10.1 for the correction", "known_error": "Twenty donors' levels were 0.15 eV from measured ones on average, but the seven deeper than 0.1 eV were 0.4 off and the worst 1.4; formation energies were 0.5 eV off for Schottky and Frenkel pairs, nearly all in halides, and a like calculation of neutral oxygen vacancies was 0.8 eV off."}, "notes": ["O₂ is taken as no richer than at 1000 K and 1 bar, and all else is at 0 K.", "The remaining notes are on the crystal's structure and ground state.", "The ground state's two gaps alone don't show whether spin–orbit coupling has inverted the bands.", "With spin–orbit coupling a gap in r²SCAN+rVV10 is usually too narrow, unless the bands are inverted, so it needn't be nearer the real one than the gap without."], "caution": "Some of these results are doubtful; see the notes after them.", "structure": {"cell": {"a": 7.64, "b": 13.249, "c": 7.629, "beta": 109.3}, "sites": [["In", "4a", 0, 0.0855, 0], ["Ga", "4a", 0.0002, 0.4168, -0.0002], ["Ga", "4a", 0.4995, 0.246, 0.9993], ["Sb", "4a", 0.3652, 0.4079, 0.1119], ["Sb", "4a", 0.3684, 0.2412, 0.6294], ["Sb", "4a", 0.3898, 0.0817, 0.1312]], "relaxed_in": "r²SCAN+rVV10", "starting_structure": "a calculated one from the Alexandria database"}, "values": {"host_band_gap_eV": 0.64, "stable_charges": [1, -1], "transition_levels": [{"charges": "+1/-1", "above_valence_band_eV": 0.17, "below_conduction_band_eV": 0.48}], "formation_energy_with_fermi_level_at_valence_band_top_eV": {"+1": 2.22, "-1": 2.56, "-2": 3.94, "-3": 4.7}, "formation_energy_with_fermi_level_in_mid_gap_eV": 2.24, "growth_for_these_energies": {"favours_the_defect": "most", "chemical_potentials_from_elements_at_0_K_eV": {"O": -3.55, "Sb": -0.37}, "in_equilibrium_with": ["the phases into which the crystal would decompose, in its place", "solid GaSb from the Materials Project", "solid GaO from our own calculations"]}}, "ground_state": {"method": "r²SCAN+rVV10", "program": "our DFT code", "energy_above_hull_meV_per_atom": 7, "magnetic_order": "none"}, "notes_on_the_results": {"notes": ["Charges from +1 to −3 were calculated, in a supercell of 48 atoms whose images lie 11.7 Å apart. There, at one mean-value k-point, away from Γ, VASP relaxed 20 defect structures with PBEsol, and then, with r²SCAN+rVV10, the best at each charge that the defect held. A relaxation stops, often at its first step in the second functional, once it is predicted to gain under 4 meV more in the first or 8 meV in the second, and that gain is counted. One that runs out of steps may have up to 50 meV left. The size correction (after Kumagai and Oba) uses a static permittivity of 14.4 to 15.1 by axis, from our DFT code's perturbation theory with r²SCAN. That functional gives this crystal a direct gap of only 0.32 eV, so the permittivity is a rough one, from a coarse k-mesh that avoids the points of high symmetry. Of three sites it is on the one that is lowest at a charge of +1, by 0.35 and 0.40 eV in PBEsol. Its other charges were started only there, and on another site its levels may differ.", "Aligned by the mean electrostatic potential, HSE06's valence-band top lies 0.14 eV below r²SCAN+rVV10's, and its conduction-band bottom 0.20 eV above r²SCAN+rVV10's, whose gap is 0.31 eV with the supercell's settings. These values leave out spin–orbit coupling, which narrows the ground state's gap by 0.22 eV. Unless it is said below, a deep level stays put while those edges move, so its depth changes by that edge's shift.", "The level (+1/−1) takes more than one electron at once (negative U), and there the charge 0 lies 0.15 eV higher by a hydrogen-like estimate.", "At a charge of +1, it has 1 Ga at 1.95 Å and 2 In at 2.23 Å, where Sb had 2 Ga at 2.64 Å and 2 In at 2.80 Å (of which 1 Ga is now 3.61 Å away), and lies 0.6 Å off the site. At a charge of −1, it has 2 Ga at 1.92 Å and 1 In at 2.36 Å, where Sb had 2 Ga at 2.64 Å and 2 In at 2.80 Å (of which 1 In is now 3.30 Å away), and lies 0.9 Å off the site, and one In atom has moved 1.0 Å towards the defect's site.", "These energies put the crystal 7 meV per atom above its competing phases of other formulas, which is within the functional's error, so it is taken as level with them, which narrows the chemical potentials' range or fixes them.", "At a charge of −2, where it isn't stable, the last carriers may be the band's own, which only so small a cell holds near the defect. Only the nearest neighbours are listed, so longer bonds may be left out.", "The remaining notes are on the crystal's structure and ground state.", "In r²SCAN+rVV10, a gap as narrow as this crystal's is often half the real one, or less."]}, "run_times": {"this_property": ["Our DFT code, r²SCAN single point, 2 runs (12 atoms): 6 s (3×3×3 k-mesh) and 38 s (5×5×5 k-mesh) on 4 vCPUs.", "Our DFT code, r²SCAN single point with band energies, 4 runs (12 atoms, 4×4×4 k-mesh): from 13 s (bands at 4 k-points) to 68 s (bands at 94 k-points) on 4 vCPUs, summing to 1.9 min.", "Our DFT code, HSE06 single point with band energies (12 atoms, 36 k-points, bands at 1 k-point): 3.6 min on 16 vCPUs (Intel Xeon).", "Our DFT code, r²SCAN DFPT permittivity and Born charges with their ground state (12 atoms, 3×3×3 k-mesh): 8.5 min on 4 vCPUs (AMD EPYC 9R45).", "Our DFT code, r²SCAN DFPT Γ-point phonons with their ground state (12 atoms, 3×3×3 k-mesh): 3.0 min on one H100 GPU.", "pydefect, finite-size charge corrections, 20 runs: 2 to 3 s each on 4 vCPUs (AMD EPYC), summing to 47 s.", "Its runs, timed or not, include those on the perfect crystal, and any on an element, but not those behind its hull of competing phases."]}}